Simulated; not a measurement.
{"formula": "V6IrGa", "space_group": "Amm2", "property": "optical response and colour of a metal", "method": {"name": "r²SCAN", "program": "dft", "known_error": "In our tests on 21 metals, its reflectance near 633 nm missed the measured one by 4 percentage points in the median, but by 19 to 28 in copper, TiN and AuAl₂, and in an earlier test by 38 in VN."}, "notes": ["The spectrum is that of independent particles, without local fields or spin–orbit coupling. The free electrons' damping isn't calculated, but taken as 0.1 eV. The transitions between bands are smeared by 0.1 eV, and their lifetimes, which would smooth peaks and dips, are left out.", "A reflectance is a flat surface's at normal incidence, and the colour is that of its mirror reflection in daylight. They and ε are means over polarisations. The film is free-standing and has that mean ε, and the sunlight is AM1.5G. The sphere is far smaller than the wavelength, and a value for a range is a mean over photon energy. The dip is the lowest clear local minimum from 390 to 750 nm, and its place is only rough.", "The lowest plasmon is taken as the first energy at which ε₁ rises through zero with an ε₂ under 2, or under 5 if that zero is sharp. The strongest peak of energy loss can lie far higher. Over 8 eV ε₁ often grazes zero, so the plasmon can be many eV wide, and another zero could have counted. Its energy hasn't been tested against measurement."], "caution": "The crystal's structure or ground state is in some doubt; see the notes after the results.", "values": {"unscreened_plasma_energy_of_free_electrons_eV": 2.55, "least_unscreened_plasma_energy_over_polarisations_eV": 2.03, "polarisation_of_plasmon_and_onset": "along c", "lowest_plasmon_eV": 19.48, "interband_onset_eV": null, "reflectance_percent": {"450 nm": 55, "550 nm": 57, "633 nm": 63, "650 nm": 64}, "permittivity_at_633_nm": {"ε1": -4.7, "ε2": 30}, "dip_in_reflectance": {"wavelength_nm": 480, "reflectance_percent": 54}, "interband_ε2": {"0.5 eV": 76, "0.75 eV": 73, "1 eV": 72, "1.25 eV": 62, "1.5 eV": 46, "2 eV": 29, "3 eV": 26, "5 eV": 10}, "plasmonic_quality_−ε1/ε2_at_633_nm": 0.16, "colour_CIELAB": {"L*": 81, "a*": 4, "b*": 3, "C*": 5}, "sunlight_absorbed_by_an_opaque_piece_percent": 36, "daylight_through_a_10_nm_film_percent": 17, "width_of_hyperbolic_range_eV": 0.0, "absorption_of_a_small_sphere_in_water_um2_per_um3": {"400 to 700 nm": 9.9, "700 to 1350 nm": 2.8}, "mean_interband_ε2_from_800_to_2500_nm": 66}, "structure": {"cell": {"a": 4.228, "b": 5.954, "c": 8.491}, "sites": [["V", "2a", 0, 0, 0], ["V", "2b", 0.5, 0, 0.2584], ["V", "4d", 0, 0.2395, 0.2525], ["V", "4e", 0.5, 0.2424, 0.0122], ["Ir", "2a", 0, 0, 0.5094], ["Ga", "2b", 0.5, 0, 0.7645]], "relaxed_in": "r²SCAN", "starting_structure": "a calculated one from the Alexandria database"}, "ground_state": {"method": "r²SCAN", "program": "dft", "energy_above_hull_meV_per_atom": 85, "magnetic_order": "none"}, "notes_on_the_results": {"notes": ["The free electrons' plasma energy is 2.55 eV (2.0 along a, 2.7 along b and 2.8 along c). The plasmon is given for light polarised along c, where the crystal conducts best. That polarisation's ε₁ first rises through zero at 0.26 eV, but with an ε₂ of 111 that is too damped to count as a plasmon. The lowest zero that is sharp, or has little loss, is the plasmon at 19.48 eV.", "Up to 8 eV, the mean ε₂ of the transitions between bands has a local peak of 27 at 3.1 eV. For light polarised along c, the ε₂ of the transitions between bands is already over 1 at 0.3 eV, the lowest energy that is looked at, so no onset is given. A clear window, in which it stays under 1 just above the plasmon, is looked for only where the plasmon lies under 5 eV.", "At 633 nm, depending on the polarisation, it reflects 62% along a, 65% along b and 62% along c, a contrast of 2 points by the unrounded values.", "The absorption of a small sphere of it in water has no strong, clear peak between 0.5 and 5 eV, but rises to 49 μm² per μm³ by 5 eV. The sphere's plasmon needs ε₁ near −3.5 and a small ε₂.", "From 2.23 eV to 2.42 eV, ε₁ is negative for one polarisation and positive for another, and that is the widest of several such stretches. But to count as hyperbolic it has to be larger in size than ε₂ in both, and no such range is 0.05 eV wide. Within that stretch it comes nearest at 2.29 eV, where ε is −2.6 + 25i along a, 2.4 + 19i along b and −3.0 + 24i along c.", "The remaining notes are on the crystal's structure and ground state.", "Another structure of this formula, one from OQMD in space group Pm-3, lies 72 meV per atom below the crystal."]}, "run_times": {"this_property": ["r²SCAN single point with independent-particle optics (8 atoms, 576 k-points, 288-point k-mesh for the optics, 125 bands, k·p interpolation between the k-points): 2.9 min on 4 vCPUs (Intel Xeon)."]}}